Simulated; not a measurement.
{"formula": "K3PuZr2Te6", "space_group": "C2/m", "property": "magnetic ground state among collinear orders", "method": {"name": "r²SCAN+rVV10", "program": "dft", "known_error": "On compounds of Ce, Yb and the actinides in our tests, it told rightly whether a magnet has a net moment or is an antiferromagnet in 29 of 41, and gave moments to 30 of 43 that have no magnetic order."}, "notes": ["The moments are spins alone, and a site's is that within a sphere whose radius is about 0.4 of its atom's shortest bond.", "A label such as Te1 counts that element's sites, in the structure's order.", "The values with spin–orbit coupling rest on a further run, with no atom moved and the spins started along c. All the others leave it out. A small change in an actinide's spin doesn't show that the coupling matters little.", "A partly filled 5f shell has several states in r²SCAN, and a calculation can end in one that is up to 0.1 eV per atom above the lowest, with another gap and another ranking of the magnetic orders. In our tests, r²SCAN's volumes for metals with moments on plutonium ran from 6% too small to 10% too large.", "The moments on plutonium are the spins alone, without the orbital moment, which opposes the spin and is usually as large or larger. The real moments on plutonium, and their order, may be quite different, and in many such metals they vanish. With five 5f electrons plutonium's real moment is about 1 μB at most, and with six it is zero, so a larger spin here doesn't mean a larger real moment.", "DFT can miss strong correlation in the 5f bands of plutonium, so the real states at the Fermi level may be quite different.", "r²SCAN+rVV10 can give a metal moments that are too large, or that the real one lacks, and can choose the wrong order."], "caution": "Some of these results are doubtful; see the notes after them.", "structure": {"cell": {"a": 7.481, "b": 12.974, "c": 8.538, "beta": 107.08}, "sites": [["K", "2a", 0, 0, 0], ["K", "4g", 0, 0.3398, 0], ["Pu", "2d", 0, 0.5, 0.5], ["Zr", "4h", 0, 0.1682, 0.5], ["Te", "4i", 0.2176, 0, 0.7063], ["Te", "8j", 0.2457, 0.3247, 0.7096]], "relaxed_in": "r²SCAN+rVV10", "starting_structure": "a calculated one from the Alexandria database"}, "values": {"magnetic_order": "antiferromagnetic", "kind_of_order_is_decided_in_this_method": false, "net_moment_μB_per_formula_unit": 0.0, "site_moments_μB": {"Pu": [5.17, -5.17], "Zr": [0.48, -0.48], "Te1": [0.04, -0.04], "Te2": [0.04, -0.04]}, "with_spin_orbit": {"sizes_of_spin_moments_μB": {"Pu": 4.96, "Zr": 0.5}}, "without_it_on_the_same_k_points": {"sizes_of_spin_moments_μB": {"Pu": 5.18, "Zr": 0.48}}, "list_of_orders": [{"order": "the ground state's order (spins opposed in none of the Zr–Zr pairs at 4.30 Å, none of the Pu–Pu pairs at 7.49 Å and all of the Zr–Zr pairs at 8.52 Å)", "energy_meV_per_magnetic_atom": -2.6}, {"order": "parallel spins", "energy_meV_per_magnetic_atom": 0}, {"order": "spins opposed in 1/4 of the Zr–Zr pairs at 4.30 Å, 1/3 of the Pu–Pu pairs at 7.49 Å and 1/4 of the Zr–Zr pairs at 8.52 Å (0.3 μB on Zr)", "energy_meV_per_magnetic_atom": 15.4}, {"order": "spins opposed in all of the Zr–Zr pairs at 4.30 Å, 2/3 of the Pu–Pu pairs at 7.49 Å and none of the Zr–Zr pairs at 8.52 Å (0.2 μB on Zr)", "energy_meV_per_magnetic_atom": 33}]}, "ground_state": {"method": "r²SCAN+rVV10", "program": "dft", "energy_above_hull_meV_per_atom": 12}, "notes_on_the_results": {"notes": ["By their coarse meshes of k-points, the list's energies can be several meV off.", "The magnetic order is undecided, since the lowest states are too close to rank with confidence. One of them has a net moment of 7.0 μB per formula unit, and the values are for another. Spins are parallel out to 7.49 Å, and opposed in all of the Zr–Zr pairs at 8.52 Å and in all of the Pu–Zr pairs at 8.54 Å. The spins form alternating (001) layers, 8.2 Å apart.", "This is the lowest state found from 12 collinear starts. The list's distances and energies, per Pu or Zr atom, are from rougher runs with fewer k-points, on the structure relaxed from parallel spins. With the full k-points, and relaxed only where that promised a gain, this state lies 1.3 meV per Pu or Zr atom below parallel spins. Relaxing this order promised next to no gain, so its structure is the one to which the parallel start relaxed. The list leaves out further states, from +30 up.", "Spin–orbit coupling takes the ground state's density of states at the Fermi level from 0.34 to 0.43 per eV per atom."]}}